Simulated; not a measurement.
{"formula": "TeO2", "space_group": "Fdd2", "property": "spin–orbit splittings at the band edges", "method": {"name": "r²SCAN with spin–orbit coupling", "program": "dft", "known_error": "In our tests on 11 semiconductors with no atom heavier than tellurium, r²SCAN's split-off energies were typically 5% under the measured ones (in Carrier and Wei, arXiv:cond-mat/0403409), while its gaps are usually too narrow, and its spin splittings have had only one test against measurement (Sakano et al., arXiv:1205.3005)."}, "notes": ["The bands, and so the gap, were made self-consistent with spin–orbit coupling, with no atom moved.", "Coordinates of k are in the reciprocal axes of the conventional cell.", "The remaining notes are on the crystal's structure and ground state.", "The gap in r²SCAN is typically 20 to 30% too narrow, by our tests."], "structure": {"cell": {"a": 8.207, "b": 10.389, "c": 4.496}, "sites": [["Te", "8a", 0, 0, 0], ["O", "16b", 0.1015, 0.1879, 0.9641]], "relaxed_in": "r²SCAN", "starting_structure": "a calculated one from the Alexandria database"}, "values": {"r²SCAN_gap_without_the_coupling_eV": 3.56, "r²SCAN_gap_with_the_coupling_eV": 3.52, "valence_top_at": "near k = (0.24, 0.99, 0.45)", "conduction_bottom_at": "near k = (0.02, 0, 0)", "valence_spin_splitting_meV": 6, "conduction_spin_splitting_meV": 6, "conduction_spin_splitting_coefficient_α_eV_Å": 0.18}, "measured": ["Measured on TeO2 (P41212): optical gap 3.5 eV.", "Measured on TeO2 (α, P41212): optical gap 3.75 eV.", "Measured on TeO2 (amorphous): optical gap 3.44 eV."], "ground_state": {"method": "r²SCAN", "program": "dft", "energy_above_hull_meV_per_atom": 14, "magnetic_order": "none"}, "notes_on_the_results": {"notes": ["Without the coupling, neither edge is a threefold level that lies clear of the other bands, so no split-off energy is given.", "Spins at the valence edge: the band's two branches lie 6.5 meV apart. The edge is a valley away from the k-points at which time reversal makes them meet, so it has no linear coefficient.", "Spins at the conduction edge: the band's two branches lie 5.7 meV apart. The edge lies 0.016 Å⁻¹ from Γ, where time reversal makes them meet, and 1.4 meV lower than the band there. Near Γ they part by 2αk, with a linear coefficient α of 0.18 eV Å along [1 0 0] and next to nothing across it. The spins keep mostly to one axis, along [0 1 0]. Their component along it makes up 93% of their squared length, with each direction of k weighted by its splitting squared. By the same measure, Rashba's pattern makes up 24%.", "The remaining notes are on the crystal's structure and ground state.", "The crystal lies 14 meV per atom above another structure of this formula, a measured one (COD 1530871) in space group P4_32_12."]}, "run_times": {"this_property": ["r²SCAN+SOC single point with band energies (6 atoms, 5×5×5 k-mesh, with a search for the band edges over many further k-points): 12 s on 16 vCPUs (AMD EPYC)."]}}